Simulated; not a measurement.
{"formula": "RbLiFeSe2", "space_group": "I-4m2", "property": "effective masses", "method": {"name": "r²SCAN without spin–orbit coupling or phonons, as the bare bands' conductivity masses, averaged over each edge's carriers at 300 K", "program": "The DFT code and BoltzTraP2 26.3.1"}, "notes": ["A carrier's mass is the harmonic mean over directions.", "The distance to the next band is the least at one k-point, among the states within 0.1 eV of the edge.", "The masses are averaged over magnetic domains.", "The moments are held in their order, which a real crystal may have lost at 300 K. Another order, even of nearly the same energy, can halve or double a heavy mass.", "Values are capped at 50 mₑ. A heavier mass is only rough, and the interpolation's noise can make it far too light.", "The magnetic cell is 4 times as large as the crystal's primitive cell. That folds the bands, so the next band can be the same one, brought from another wavevector.", "The remaining notes are on the crystal's structure and ground state.", "r²SCAN's large moments can open a gap in a chalcogenide or pnictide of Fe, Co or Ni that is really a metal, as FeSe is, though a real gap may also be over twice as wide.", "r²SCAN can choose the wrong magnetic order, or give one to a crystal that really has none.", "r²SCAN puts the magnetic metals Cr, Fe and Co too low in energy beside many of their compounds, so this crystal's energy above the hull may be too high."], "caution": "Some of these results are doubtful; see the notes after them.", "values": {"electron_mass_mₑ": 15, "electron_masses_by_direction_mₑ": {"in the ab plane": 11, "along c": "over 50"}, "electron_density_of_states_mass_mₑ": 13, "effective_density_of_conduction_states_at_300_K_per_cm3": 1.2e+21, "distance_to_the_next_conduction_band_of_its_spin_eV": 0.03, "hole_mass_mₑ": 8.9, "hole_masses_by_direction_mₑ": {"in the ab plane": 6.4, "along c": 39}, "hole_density_of_states_mass_mₑ": 9.3, "effective_density_of_valence_states_at_300_K_per_cm3": 7.1e+20, "distance_to_the_next_valence_band_of_its_spin_eV": 0.04}, "structure": {"cell": {"a": 4.215, "c": 13.798}, "sites": [["Rb", "2a", 0, 0, 0], ["Li", "2c", 0, 0.5, 0.25], ["Fe", "2d", 0, 0.5, 0.75], ["Se", "4e", 0, 0, 0.3478]], "relaxed_in": "r²SCAN", "starting_structure": "a calculated one from the Alexandria database"}, "ground_state": {"method": "r²SCAN", "program": "dft", "energy_above_hull_meV_per_atom": 33, "magnetic_order": "antiferromagnetic"}, "notes_on_the_results": {"notes": ["Electrons: 11.3 mₑ in the ab plane and 58 along c, with a harmonic mean of 15.4. Their density-of-states mass, with all bands and valleys, is 13.4 mₑ. At the edge's own wavevector, the next band of its spin lies 0.11 eV higher. Among the states within 0.1 eV of the edge, that vertical distance falls to about 0.03 eV.", "The gap of these bands, 0.68 eV, is well under HSE06's, 2.66, but HSE06 can overstate the gaps of such compounds, so either may be the nearer.", "The remaining notes are on the crystal's structure and ground state.", "In its magnetic order, a distortion shifts atoms by up to 0.04 Å, which is averaged out in the structure that is given."], "on_the_method": {"known_error": "We have no test on magnets or on bands as narrow as its electrons' and holes', whose masses depend strongly on the functional, and whose real carriers often hop as small polarons."}}, "run_times": {"this_property": ["r²SCAN single point with band energies, 6 runs (20 atoms, 144 k-points, spin-polarised): from 2.0 min (bands at 2 k-points) to 9.6 min (bands at 320 k-points) on 16 vCPUs (Intel Xeon), summing to 31 min.", "BoltzTraP2, band interpolation and Boltzmann transport (20 atoms, 12 bands, 357 irreducible k-points): 6 s on 4 vCPUs (AMD EPYC).", "Together these used 8.2 vCPU-hours."]}}